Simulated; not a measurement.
{"formula": "Sc11Mg9Pd4", "space_group": "Cmmm", "property": "relaxed structure and formation energy", "method": {"name": "r²SCAN", "program": "dft", "known_error": "On alloys and other crystals with few anions or none in our tests, it missed measured formation enthalpies by 0.05 eV per atom and volumes by 1.5% on average. Its competing phases and elements may have used any of our builds. Put on one zero, their energies agreed within 0.13 meV per atom in nine of ten, but about one magnetic run in fifty ended in another state."}, "notes": ["A learned potential took the relaxation's first steps, and DFT finished it. No distortion of lower symmetry was looked for, except any that an order of spins or orbitals brings, so the crystal may be unstable against one.", "The hull is built from a list of measured and predicted phases of these elements, in the same method. Most of those were relaxed by a learned potential and then loosely by DFT, which in a few left the potential's cell as it was.", "In our tests the cohesive energies of 22 transition metals missed by 0.4 eV per atom on average, and a compound carries its elements' errors in proportion.", "The states at the Fermi level are averaged over about 0.1 eV.", "A label such as Sc1 counts that element's sites, in the structure's order.", "The formation energy is relative to hcp Sc (ferromagnetic in r²SCAN, unlike the real metal; the moments lower that metal by about 40 meV per Sc atom), hcp Mg and fcc Pd (ferromagnetic in r²SCAN, unlike the real metal; the moments lower that metal by about 10 meV per Pd atom).", "Our list of phases has no other structure of this formula, so none was compared.", "r²SCAN can give a metal moments that are too large, or that the real one lacks, and can choose the wrong order."], "caution": "Some of these results are doubtful; see the notes after them.", "values": {"formation_energy_eV_per_atom": -0.357, "energy_above_hull_meV_per_atom": 2, "cohesive_energy_eV_per_atom": 3.53, "band_gap_eV": 0.0, "states_at_fermi_level_per_eV_per_atom": 0.91, "unenhanced_sommerfeld_coefficient_mJ_per_K2_per_mol_of_atoms": 2.15, "density_g_per_cm3": 3.66, "volume_Å3_per_atom": 21.55, "magnetic_order": "antiferromagnetic", "kind_of_order_is_decided_in_this_method": false, "net_moment_μB_per_formula_unit": 0.0, "dimensions_of_bonding": 3, "is_polar": false, "nearest_neighbours_Å": {"Sc–Pd": 2.7, "Mg–Pd": 2.98, "Mg–Mg": 3.03, "Sc–Mg": 3.05}, "neighbours": {"Sc1": "8 Mg at 3.09 Å and 4 Sc (2 at 3.29 and 2 at 3.40 Å) [cuboctahedron]", "Sc2": "4 Pd at 2.82 Å, 6 Mg (2 at 3.21 and 4 at 3.26 Å) and 2 Sc at 3.40 Å", "Sc3": "8 Mg (4 at 3.19 and 4 at 3.20 Å) and 5 Sc (1 at 3.29, 2 at 3.40 and 2 at 3.51 Å)", "Sc4": "4 Pd at 2.79 Å, 6 Mg (2 at 3.26 and 4 at 3.30 Å) and 2 Sc at 3.40 Å", "Sc5": "2 Pd at 2.70 Å (78° apart), 6 Mg (2 at 3.05, 2 at 3.10 and 2 at 3.22 Å) and 4 Sc (2 at 3.40, 1 at 3.43 and 1 at 3.51 Å)", "Mg1": "4 Pd at 3.02 Å, 8 Sc (4 at 3.21 and 4 at 3.26 Å) and 2 Mg at 3.40 Å", "Mg2": "3 Mg (1 at 3.03 and 2 at 3.40 Å), 1 Pd at 3.07 Å and 8 Sc at 3.10 to 3.30 Å [distorted anticuboctahedron]", "Mg3": "1 Pd at 2.98 Å, 8 Sc at 3.05 to 3.26 Å and 3 Mg (1 at 3.09 and 2 at 3.40 Å) [distorted anticuboctahedron]", "Pd": "6 Sc (2 at 2.70, 2 at 2.79 and 2 at 2.82 Å) and 3 Mg (1 at 2.98, 1 at 3.02 and 1 at 3.07 Å)"}, "shortest_distances_of_other_pairs_Å": {"Pd–Pd": 3.4}, "lowest_mixture_of_other_formulas": [{"formula": "Sc5Mg4Pd2", "space_group": "Pbam", "share_of_atoms": 0.917, "formation_energy_eV_per_atom": -0.387, "structure_is_by_analogy": true}, {"formula": "ScMg", "space_group": "Pm-3m", "share_of_atoms": 0.083, "formation_energy_eV_per_atom": -0.039, "structure_is_from": "the Materials Project"}], "energy_above_that_mixture_meV_per_atom": 2}, "structure": {"cell": {"a": 14.187, "b": 21.42, "c": 3.404}, "sites": [["Sc", "2a", 0, 0, 0], ["Sc", "4g", 0.3078, 0, 0], ["Sc", "4i", 0, 0.1538, 0], ["Sc", "4i", 0, 0.3702, 0], ["Sc", "8p", 0.246, 0.1701, 0], ["Mg", "2c", 0.5, 0, 0.5], ["Mg", "8q", 0.1069, 0.2587, 0.5], ["Mg", "8q", 0.1454, 0.0722, 0.5], ["Pd", "8q", 0.1491, 0.3992, 0.5]], "relaxed_in": "r²SCAN", "before_relaxation": {"source": "a guess, made by putting other elements into another crystal's structure, and relaxing or resizing it with learned potentials", "space_group": "Cmmm", "cell": {"a": 14.25, "b": 21.361, "c": 3.415}, "sites": [["Sc", "2a", 0, 0, 0], ["Sc", "4g", 0.3097, 0, 0], ["Sc", "4i", 0, 0.155, 0], ["Sc", "4i", 0, 0.372, 0], ["Sc", "8p", 0.246, 0.1704, 0], ["Mg", "2c", 0.5, 0, 0.5], ["Mg", "8q", 0.1072, 0.259, 0.5], ["Mg", "8q", 0.1453, 0.0725, 0.5], ["Pd", "8q", 0.1499, 0.399, 0.5]]}}, "notes_on_the_results": {"notes": ["The relaxed crystal is itself among the listed phases, one built by analogy with a form of Sc₁₁Pd₄Cd₉.", "The magnetic order is undecided, since the lowest states are too close to rank with confidence."]}, "run_times": {"relaxation_and_ground_state": ["The learned potential PET-MAD, first guess at the structure, which DFT may not use (24 atoms): 14 s on 4 vCPUs (AMD EPYC).", "r²SCAN single point, 2 runs (24 atoms): 26 s (64 k-points, light settings) and 53 s (20 k-points, spin-polarised) on 4 vCPUs (Intel Xeon).", "r²SCAN single point, 11 runs (spin-polarised): from 12 s (24 atoms, 80 k-points, light settings) to 3.9 min (48 atoms, 96 k-points) on 16 vCPUs, summing to 16 min.", "r²SCAN relaxation (24 atoms, 99 k-points, spin-polarised, 5 steps): 1.7 min on 16 vCPUs (Intel Xeon).", "r²SCAN single point, 3 runs (48 atoms, spin-polarised, light settings): from 60 s (40 k-points) to 3.7 min (32 k-points) on 16 vCPUs, summing to 6.2 min.", "r²SCAN single point with band energies (48 atoms, 96 k-points, bands at 75 k-points, spin-polarised): 2.7 min on 16 vCPUs (AMD EPYC).", "Together these used 7.1 vCPU-hours."]}}